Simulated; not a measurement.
{"formula": "La3Au3Ga", "space_group": "C2/m", "property": "plasma frequency and Fermi velocity", "method": {"name": "r²SCAN", "program": "The DFT code and BoltzTraP2 26.3.1", "known_error": "In our tests on 28 metals, its plasma frequencies missed the measured ones by 13% in the median and were mostly too high, most of all in the magnets Fe and FeSn, at 1.7 and 2.6 times the measured."}, "notes": ["BoltzTraP2 interpolated the bands from 3634 irreducible k-points. The sums over the Fermi surface are at 300 K, without spin–orbit coupling. The plasma frequency is Drude's, unscreened. All electrons are taken to have one mean free path λ, which isn't calculated. Correlations that make electrons heavier are left out."], "structure": {"cell": {"a": 11.213, "b": 4.393, "c": 15.73, "beta": 109.75}, "sites": [["La", "4i", 0.0387, 0, 0.3934], ["La", "4i", 0.0964, 0, 0.9197], ["La", "4i", 0.248, 0, 0.2342], ["Au", "4i", 0.3628, 0, 0.4521], ["Au", "4i", 0.3763, 0, 0.9227], ["Au", "4i", 0.4689, 0, 0.7643], ["Ga", "4i", 0.2574, 0, 0.6069]], "relaxed_in": "r²SCAN", "starting_structure": "a calculated one from the Alexandria database"}, "values": {"plasma_frequency_eV": 2.56, "rms_fermi_velocity_1e5_m_per_s": 2.73, "resistivity_times_mean_free_path_1e-16_ohm_m2": 22.6, "lowest_plasma_frequency_eV": 1.87, "highest_plasma_frequency_eV": 3.34, "resistivity_times_mean_free_path_along_best_axis_1e-16_ohm_m2": 14.0, "resistivity_times_mean_free_path_along_worst_axis_1e-16_ohm_m2": 40.5}, "ground_state": {"method": "r²SCAN", "program": "dft", "energy_above_hull_meV_per_atom": 62, "magnetic_order": "none"}, "notes_on_the_results": {"notes": ["The plasma frequency is 3.34 eV along b, 2.25 at 18° from a and 1.87 at 18° from the normal to the ab plane, with a root mean square of 2.56. On their own k-mesh, these sums have 0.88 states per eV and atom at the Fermi level.", "The resistivity times λ is 14.0 × 10⁻¹⁶ Ω m² along b, 27.4 at 18° from a and 40.5 at 18° from the normal to the ab plane, with a harmonic mean of 22.6."]}, "run_times": {"this_property": ["r²SCAN single point with band energies, 13 runs (14 atoms, 144 k-points): from 20 s (bands at 64 k-points) to 5.5 min (bands at 320 k-points) on 16 vCPUs, summing to 19 min.", "BoltzTraP2, band interpolation and Boltzmann transport, 4 runs (14 atoms, 10 bands): from 2 s (64 irreducible k-points) to 11 s (1,178 irreducible k-points) on 4 vCPUs, summing to 21 s.", "BoltzTraP2, band interpolation and Boltzmann transport (14 atoms, 10 bands, 3,634 irreducible k-points): 39 s on 32 vCPUs (Intel Xeon).", "Together these used 5.5 vCPU-hours."]}}